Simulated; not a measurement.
{"formula": "Rb2SeOF4", "space_group": "Cmcm", "property": "spin–orbit splittings at the band edges", "method": {"name": "r²SCAN with spin–orbit coupling", "program": "dft", "known_error": "In our tests on 11 semiconductors with no atom heavier than tellurium, r²SCAN's split-off energies were typically 5% under the measured ones (in Carrier and Wei, arXiv:cond-mat/0403409), while its gaps are usually too narrow, and its spin splittings have had only one test against measurement (Sakano et al., arXiv:1205.3005)."}, "notes": ["The bands, and so the gap, were made self-consistent with spin–orbit coupling, with no atom moved.", "The crystal has an inversion, which with time reversal keeps every level twofold, so no band's spins are split.", "Coordinates of k are in the reciprocal axes of the conventional cell.", "The remaining notes are on the crystal's structure and ground state.", "The gap of a halide in r²SCAN is typically 25 to 35% too narrow, by our tests."], "structure": {"cell": {"a": 6.222, "b": 13.742, "c": 6.782}, "sites": [["Rb", "4c", 0, 0.0468, 0.25], ["Rb", "4c", 0, 0.7393, 0.25], ["Se", "4c", 0, 0.3823, 0.25], ["O", "4c", 0, 0.2651, 0.25], ["F", "16h", 0.23, 0.388, 0.0462]], "relaxed_in": "r²SCAN", "starting_structure": "a guess, made by putting other elements into another crystal's structure, and relaxing or resizing it with learned potentials"}, "values": {"r²SCAN_gap_without_the_coupling_eV": 5.72, "r²SCAN_gap_with_the_coupling_eV": 5.69, "valence_top_at": "near k = (0.39, 0, 0.05)", "conduction_bottom_at": "near k = (0, 1, 0.25)", "valence_spin_splitting_meV": 0, "valence_spin_splitting_coefficient_α_eV_Å": 0, "conduction_spin_splitting_meV": 0, "conduction_spin_splitting_coefficient_α_eV_Å": 0}, "ground_state": {"method": "r²SCAN", "program": "dft", "energy_above_hull_meV_per_atom": 0, "magnetic_order": "none"}, "notes_on_the_results": {"notes": ["Without the coupling, neither edge is a threefold level that lies clear of the other bands, so no split-off energy is given."]}, "run_times": {"this_property": ["r²SCAN+SOC single point with band energies (16 atoms, 36 k-points, with a search for the band edges over many further k-points): 26 s on 16 vCPUs (Intel Xeon)."]}}